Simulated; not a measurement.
{"formula": "Nb2IrB2", "space_group": "P4/mbm", "property": "Bader charges", "method": {"name": "r²SCAN, with Bader's analysis of the density", "program": "our DFT code", "known_error": "In our tests on over 100 crystals, our DFT code's and VASP's mean charges of an element differed by 0.01 e in the median, and by about 0.3 e at most, in perchlorates, where our DFT code's match a calculation with all the electrons."}, "notes": ["A Bader charge is not an oxidation state: in a salt it's usually smaller, and in an alloy it also counts how the atoms share the space.", "Our own script averages the atoms' charges, and gives any maximum of the density on a bond between two like atoms of a non-metal or metalloid to those atoms.", "Electrons between the atoms, as in an electride, count as an atom's unless the density has a maximum there.", "The values leave out spin–orbit coupling."], "structure": {"cell": {"a": 5.725, "c": 3.663}, "sites": [["Nb", "4g", 0.174, 0.674, 0], ["Ir", "2b", 0, 0, 0.5], ["B", "4h", 0.3846, 0.8846, 0.5]], "relaxed_in": "r²SCAN", "starting_structure": "a calculated one from the Alexandria database"}, "values": {"mean_charges_e": {"Nb": 1.38, "Ir": -1.18, "B": -0.79}, "mean_basin_volumes_Å3": {"Nb": 12.0, "Ir": 17.9, "B": 9.1}}, "ground_state": {"method": "r²SCAN", "program": "our DFT code", "energy_above_hull_meV_per_atom": 59, "magnetic_order": "none"}, "run_times": {"this_property": ["Our DFT code, r²SCAN single point with Bader charges (10 atoms, 720 k-points): 43 s on 4 vCPUs (Intel Xeon)."]}}